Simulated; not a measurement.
{"formula": "NaSrYCl6", "space_group": "P-31c", "property": "electric field gradients and quadrupole couplings", "method": {"name": "r²SCAN+rVV10", "program": "dft", "known_error": "In our tests on 74 crystals, 83 quadrupole couplings of various elements lay typically 10% from the measured ones, and within 25% four times in five, though small ones can be far off."}, "notes": ["The gradients are for atoms at rest. Vzz is the tensor's principal value of largest size. A coupling is the size of eQVzz/h, for the isotope's tabulated quadrupole moment Q (Stone, IAEA, INDC(NDS)-0833, 2021).", "The remaining notes are on the crystal's structure and ground state.", "The gap of a halide in r²SCAN+rVV10 is typically 25 to 35% too narrow, by our tests."], "values": {"sites": {"Na": {"Vzz_1e21_V_per_m2": 0.191, "asymmetry": 0.0, "isotope": "23Na", "quadrupole_coupling_size_MHz": 0.482, "highest_NQR_line_MHz": 0.241}, "Sr": {"Vzz_1e21_V_per_m2": 2.97, "asymmetry": 0.0, "isotope": "87Sr", "quadrupole_coupling_size_MHz": 21.9, "highest_NQR_line_MHz": 3.65}, "Y": {"Vzz_1e21_V_per_m2": 1.4, "asymmetry": 0.0}, "Cl": {"Vzz_1e21_V_per_m2": -4.32, "asymmetry": 0.69, "Vzz_axis": "at 83° to its shortest bond (to Y)", "isotope": "35Cl", "quadrupole_coupling_size_MHz": 8.53, "highest_NQR_line_MHz": 4.59}}}, "structure": {"cell": {"a": 7.099, "c": 11.734}, "sites": [["Na", "2b", 0, 0, 0], ["Sr", "2c", "1/3", "2/3", 0.25], ["Y", "2d", "2/3", "1/3", 0.25], ["Cl", "12i", 0.0263, 0.3561, 0.6245]], "relaxed_in": "r²SCAN+rVV10", "starting_structure": "a calculated one from the Alexandria database"}, "ground_state": {"method": "r²SCAN+rVV10", "program": "dft", "energy_above_hull_meV_per_atom": 37, "magnetic_order": "none"}, "notes_on_the_results": {"notes": ["By Löwdin's projections, Cl's p orbital along the axis of Vzz holds 1.88 electrons, and the two across it 1.82 each on average. These counts move charge from anions to cations, so they compare only between sites with like neighbours, and to about 0.03 electron. In our tests an imbalance of under 0.2 electron followed the gradient poorly."]}, "run_times": {"this_property": ["r²SCAN+rVV10 single point with electric field gradients (18 atoms, 81 k-points): 36 s on 4 vCPUs (Intel Xeon).", "r²SCAN+rVV10 single point (18 atoms, 81 k-points): 53 s on 4 vCPUs (Intel Xeon).", "Together these used 5.9 vCPU-minutes."]}}